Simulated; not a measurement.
{"formula": "TiPd6Sb", "space_group": "P4/mmm", "property": "plasma frequency and Fermi velocity", "method": {"name": "r²SCAN", "program": "The DFT code and BoltzTraP2 26.3.1", "known_error": "In our tests on 28 metals, its plasma frequencies missed the measured ones by 13% in the median and were mostly too high, most of all in the magnets Fe and FeSn, at 1.7 and 2.6 times the measured."}, "notes": ["BoltzTraP2 interpolated the bands from 415 irreducible k-points. The sums over the Fermi surface are at 300 K, without spin–orbit coupling. The plasma frequency is Drude's, unscreened. All electrons are taken to have one mean free path λ, which isn't calculated. Correlations that make electrons heavier are left out."], "structure": {"cell": {"a": 5.624, "c": 3.919}, "sites": [["Ti", "1a", 0, 0, 0], ["Pd", "2f", 0, 0.5, 0], ["Pd", "4k", 0.2409, 0.2409, 0.5], ["Sb", "1c", 0.5, 0.5, 0]], "relaxed_in": "r²SCAN", "starting_structure": "a calculated one from the Alexandria database"}, "values": {"plasma_frequency_eV": 3.13, "rms_fermi_velocity_1e5_m_per_s": 3.47, "resistivity_times_mean_free_path_1e-16_ohm_m2": 19.2, "lowest_plasma_frequency_eV": 2.46, "highest_plasma_frequency_eV": 3.42, "resistivity_times_mean_free_path_along_best_axis_1e-16_ohm_m2": 16.4, "resistivity_times_mean_free_path_along_worst_axis_1e-16_ohm_m2": 29.3}, "ground_state": {"method": "r²SCAN", "program": "dft", "energy_above_hull_meV_per_atom": 46, "magnetic_order": "none"}, "notes_on_the_results": {"notes": ["The plasma frequency is 3.42 eV in the ab plane and 2.46 along c, with a root mean square of 3.13. On their own k-mesh, these sums have 0.48 states per eV and atom at the Fermi level.", "The resistivity times λ is 16.4 × 10⁻¹⁶ Ω m² in the ab plane and 29.3 along c, with a harmonic mean of 19.2."]}, "run_times": {"this_property": ["r²SCAN single point with band energies, 2 runs (8 atoms, 350 k-points): 14 s (bands at 70 k-points) and 20 s (bands at 165 k-points) on 4 vCPUs (AMD EPYC).", "r²SCAN single point with band energies, 3 runs (8 atoms, 350 k-points): from 10 s (bands at 415 k-points) to 14 s (bands at 320 k-points) on 16 vCPUs (AMD EPYC), summing to 36 s.", "BoltzTraP2, band interpolation and Boltzmann transport, 3 runs (8 atoms): from 3 s (4 bands, 70 irreducible k-points) to 5 s (5 bands, 415 irreducible k-points) on 4 vCPUs (AMD EPYC), summing to 11 s.", "Together these used 13 vCPU-minutes."]}}